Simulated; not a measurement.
{"formula": "MgZn4S5", "space_group": "P3m1", "property": "point defect", "of": {"defect": "interstitial H"}, "method": {"name": "DD-RSH-CAM supercell at one k-point, with the atoms held where r²SCAN left them after a search in PBEsol, and corrected for its size", "program": "VASP 6.6.1, with our DFT code for the band gap and the permittivities, and pydefect 0.10.1 for the correction", "known_error": "Hydrogen's levels were 0.13 eV from measured ones on average in eight semiconductors, though in wide gaps it came out deep where a shallow state is also seen."}, "notes": ["Charges from +1 to −1 were calculated, in a supercell of 180 atoms whose images lie 11.5 Å apart. There, at one mean-value k-point, away from Γ, VASP relaxed eleven defect structures with PBEsol, and then, with r²SCAN, the best at each charge that the defect held. A relaxation stops, often at its first step in the second functional, once it is predicted to gain under 4 meV more in the first or 8 meV in the second, and that gain is counted. One that runs out of steps may have up to 50 meV left. The size correction (after Kumagai and Oba) uses a static permittivity of 8.0 to 8.2 by axis.", "The exact exchange is cut off at 9.5 Å, the radius of a sphere of the supercell's volume, but the nearest images lie only 11.5 Å apart. A bond's or an ion's electrons spread over an Å or two, so they partly exchange with their own copies, which lowers the valence band, and can put a level in DD-RSH-CAM too high in the gap by perhaps 0.2 eV.", "Only its likeliest places were calculated, so a lower one may have been missed.", "The remaining notes are on the crystal's structure and ground state.", "The gap in r²SCAN is typically 20 to 30% too narrow, by our tests."], "caution": "Some of these results are doubtful; see the notes after them.", "structure": {"cell": {"a": 3.844, "c": 31.549}, "sites": [["Mg", "1a", 0, 0, 0], ["Mg", "1a", 0, 0, 0.2048], ["Zn", "1a", 0, 0, 0.4055], ["Zn", "1a", 0, 0, 0.6023], ["Zn", "1a", 0, 0, 0.7991], ["Zn", "1b", "1/3", "2/3", 0.1022], ["Zn", "1b", "1/3", "2/3", 0.3071], ["Zn", "1b", "1/3", "2/3", 0.5039], ["Zn", "1b", "1/3", "2/3", 0.7007], ["Zn", "1b", "1/3", "2/3", 0.8974], ["S", "1a", 0, 0, 0.1269], ["S", "1a", 0, 0, 0.3313], ["S", "1a", 0, 0, 0.5281], ["S", "1a", 0, 0, 0.725], ["S", "1a", 0, 0, 0.9221], ["S", "1b", "1/3", "2/3", 0.0283], ["S", "1b", "1/3", "2/3", 0.2331], ["S", "1b", "1/3", "2/3", 0.4297], ["S", "1b", "1/3", "2/3", 0.6266], ["S", "1b", "1/3", "2/3", 0.8233]], "relaxed_in": "r²SCAN", "starting_structure": "a calculated one from the Alexandria database"}, "values": {"stable_charges": null, "transition_levels": null}, "ground_state": {"method": "r²SCAN", "program": "our DFT code", "energy_above_hull_meV_per_atom": 18, "magnetic_order": "none"}, "notes_on_the_results": {"notes": ["VASP then ran DD-RSH-CAM on three of the defect's structures and on the perfect cell, with the atoms held. Those are the states that were stable in r²SCAN or might become so, and the hybrid hasn't tested any other charge. The valence-band top is the perfect cell's highest level, moved by r²SCAN's step from its k-point to the true top, and the gap of 4.3 eV is DD-RSH-CAM's by our DFT code. DD-RSH-CAM's share of exact exchange falls from 100% at short range to 20% at long range, which is the inverse of the crystal's electronic permittivity, and is half way between at 0.4 Å.", "Its levels in DD-RSH-CAM aren't settled, since the exact exchange reaches too far for a supercell of this shape.", "Counting from the valence-band top, the study from r²SCAN's energies, in HSE06's gap of 3.5 eV, has (+1/−1) at 1.80 eV. That puts (+1/−1) 1.65 eV below HSE06's conduction-band bottom.", "These further numbers aren't settled. By DD-RSH-CAM's own states, at +1, 0 and −1, (+1/−1) lies 1.79 eV below the conduction-band bottom."]}, "run_times": {"this_property": ["Our DFT code, r²SCAN DFPT permittivity and Born charges with their ground state (20 atoms, 49 k-points, further k-points of its own for the field's response): 2.1 min on 16 vCPUs (Intel Xeon).", "Our DFT code, RPA@r²SCAN dielectric matrix at one q-point with its ground state (20 atoms, 4 k-points, 1,685 empty bands, 150 eV screening cutoff): 40 s on 16 vCPUs (AMD EPYC).", "Our DFT code, DD-RSH-CAM single point (20 atoms, 36 k-points): 1.8 min on 16 vCPUs (AMD EPYC).", "Our DFT code, r²SCAN single point (20 atoms, 36 k-points): 17 s on 4 vCPUs (AMD EPYC).", "Our DFT code, HSE06 single point (20 atoms, 36 k-points): 94 s on 16 vCPUs (AMD EPYC).", "Our DFT code, r²SCAN single point with band energies (20 atoms, 64 k-points, bands at 4 k-points): 37 s on 4 vCPUs (AMD EPYC).", "Our DFT code, r²SCAN DFPT Γ-point phonons, permittivity and Born charges with their ground state (20 atoms, 49 k-points, further k-points of its own for the field's response): 2.1 min on 16 vCPUs (AMD EPYC).", "pydefect, finite-size charge corrections, 13 runs: 2 to 5 s each on 4 vCPUs, summing to 50 s.", "Its runs, timed or not, include those on the perfect crystal, and the semilocal search for the defect's structures."]}}